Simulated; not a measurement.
{"formula": "Sb2OSe2", "space_group": "Cmc2_1", "property": "elastic stiffness", "method": {"name": "r²SCAN, from the stresses under small strains with the atoms relaxed, at 0 K", "program": "dft", "known_error": "In our tests of r²SCAN on semiconductors and insulators without moments, the bulk modulus was typically 6% from the measured one (167 crystals), and the shear modulus 4%, mostly too high (57)."}, "notes": ["The values leave out spin–orbit coupling.", "The remaining notes are on the crystal's structure and ground state.", "With spin–orbit coupling a gap in r²SCAN is usually too narrow, so it needn't be nearer the real one than the gap without."], "caution": "Some of these results are doubtful; see the notes after them.", "values": {"bulk_modulus_GPa": null, "shear_modulus_GPa": null, "young_modulus_GPa": null, "poisson_ratio": null, "elastically_stable": null, "elastic_constants_GPa": null, "density_g_per_cm3": 5.79}, "structure": {"cell": {"a": 3.923, "b": 15.444, "c": 7.897}, "sites": [["Sb", "4a", 0, 0.0643, 0], ["Sb", "4a", 0, 0.3331, 0.1707], ["O", "4a", 0, 0.1065, 0.7554], ["Se", "4a", 0, 0.2879, 0.516], ["Se", "4a", 0, 0.4541, 0.892]], "relaxed_in": "r²SCAN", "starting_structure": "a calculated one from the Alexandria database"}, "ground_state": {"method": "r²SCAN", "program": "dft", "energy_above_hull_meV_per_atom": 125, "magnetic_order": "none"}, "notes_on_the_results": {"notes": ["A strain of about 1% moves atoms by up to 0.34 Å, and that cell ends about 17 meV per atom below the relaxed crystal. So the crystal is unstable, or only a small barrier keeps it from a lower structure, and there are no reliable elastic constants. Atoms of the site Sb2, counting that element's sites in the structure's order, move furthest, one of them roughly along a, under the strain ε₃ = +1%, ε₆ = −1.5% (x along a and y in the plane of a and b).", "A linear fit to the stresses all the same gives, in GPa, C₁₁ = 92.7, C₁₂ = 26.7, C₁₃ = 22.2, C₂₂ = 55.5, C₂₃ = 37.5, C₃₃ = 42.5, C₄₄ = 5.6, C₅₅ = −21.6, C₆₆ = −15.7 (atoms relaxed under strains of about 1%, x along a and y in the plane of a and b). By those the crystal would be mechanically unstable, but such a fit can't show that it is. These numbers may be far off, and don't count as results.", "That fit includes the lower structure's stress, so its numbers aren't this crystal's.", "The remaining notes are on the crystal's structure and ground state.", "Another structure of this formula, one built by analogy with a form of Sb₂OS₂, in space group P-1, whose strongest bonds, judged by their lengths, form layers, lies 118 meV per atom below the crystal.", "Without spin–orbit coupling, a narrow gap in r²SCAN of a compound of Sb, Te, Hg or Tl can be too wide as well as too narrow."]}, "run_times": {"this_property": ["r²SCAN relaxation in a fixed cell for the elastic constants, 6 runs (10 atoms, 270 k-points): from 86 s (9 steps) to 2.8 min (8 steps) on 16 vCPUs (Intel Xeon), summing to 13 min."]}}